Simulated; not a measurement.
{"subject": "A step of wet etching: the Si–O bond of Si(OSi(OH)₃)₂F–OSi(OH)₃, attacked in water by water, helped by H₃PO₄, with 3 further water molecules", "context": "The cluster is a free molecule that stands for one site of SiO₂, with no lattice to hold it. The etchant is met in hot phosphoric acid. Clusters and etchants are crossed systematically, so this needn't be a workable etch, and one step's rate isn't a film's etch rate.", "cluster_smiles": "O[Si](O)(O)O[Si:1](F)(O[Si](O)(O)O)[O:2][Si](O)(O)O", "etchant_smiles": "[OH2:3].OP(O)(O)=O", "numbered_atoms": "1 is the centre, 2 leaves it, and 3 or an atom like it attacks. Protons on N, O, S and halogens are free to move, so the names are of the starting forms.", "total_charge": 0, "method": {"search": "A learned potential (OrbMol-v2), with a correction for the solvent that we fitted to DFT, searched at random for the complexes, intermediates and saddles, with protons passing directly or by way of the other molecules. It kept only paths on which the named etchant breaks the named bond, though a water may bind the centre too, and which leave the cluster's other bonds whole. So an attack by another of the molecules, on another bond or on a capping group may be faster. Most of that search ran on a quicker network that we taught to copy the potential, which then refined the lowest. All structures are closed shells, so no path by way of radicals, or of the solid's own electrons and holes, was searched.", "structures_and_vibrations": "B3LYP-D4 in PySCF, in a C-PCM continuum of water with SMD's radii (but at least 2 Å for metals), then converged the lowest candidates, followed each saddle downhill to both its ends by relaxations in short steps, and gave the vibrations, by differences of its forces. Its basis is def2-SVP on H to F, and def2-TZVP on heavier atoms without the main groups' f functions, with diffuse functions on N, chalcogens and halogens. Every structure, vibration and energy here is from DFT or beyond. ", "energies": "Final energies are single points by PySCF, in the def2-TZVPD basis with density fitting, in SMD's continuum of water at 25 °C, with SMD18's radii for Br and I and at least 2 Å for each metal. Elements past Kr have def2's scalar-relativistic core potentials, and there is no other relativity, no spin–orbit coupling and no counterpoise correction. The second continuum is C-PCM, with 1.2 times the van der Waals radii (1.32 Å for H, and at least 2.4 Å for metals) and no surface tensions. The values in a vacuum are on the same structures. There most ions with two or more negative charges don't bind their last electrons, which only the basis holds in. CCSD(T) is a composite estimate of its basis limit in a vacuum, with ωB97M-V's solvation energy added: Hartree–Fock in quadruple zeta, MP2's correlation extrapolated from triple and quadruple zeta (both by PySCF), and Psi4's DLPNO-CCSD(T) less its local MP2 in triple zeta, with its normal cut-offs, but for a tight one on pairs and looser ones on triples. The bases are jun-cc-pV(n+d)Z for H, B to F and Al to Cl, cc-pwCVnZ for the d block, and aug-cc-pwCVnZ less its highest diffuse shell for the heavier p block, with core potentials from Cu on. The d block's outer cores and the heavier p block's d shells are correlated, and other cores are frozen. On 14 small reactions of ours, the local approximation was 0.014 eV (0.6% of their mean size) from canonical CCSD(T) on average, and at most 0.04 eV (3%), and bound every complex a little too weakly.", "charges_and_bond_orders": "Charges, Wiberg's bond orders (both in intrinsic atomic orbitals) and frontier levels are ωB97M-V's in SMD. Atoms are numbered by their lines in that point's own structure, and angles are in degrees.", "free_energies": "A free energy adds to each method's energy the zero-point and thermal terms of a rigid rotor and harmonic oscillator, with Grimme's free-rotor entropy for soft modes, at 1 mol/L. Each state is the lowest arrangement that was found for it, with no symmetry number or entropy of conformers, so values are for one bond. Changes of conformer and of hydrogen bonds, the moves of protons away from an intermediate's centre or within the reactants' and products' complexes, and a metal's uptake of water are all taken to be fast.", "barriers_and_rates": "The barrier is the largest rise in free energy along the path, from the separate reactants, their complex, or any intermediate that is reached before that rise's top. B3LYP-D4, with estimated thermal terms, judges which minima off the path are so reached. But where such a minimum seemed deep enough to raise the barrier, and its way in lay within about 30 kJ/mol of that top, ωB97M-V at 25 °C settles it for all methods. Every method's barrier is along the path that is lowest by ωB97M-V, which needn't be its own lowest. Rates are Eyring's, with no tunnelling or recrossing. The continuum is that of pure water at 25 °C at every temperature, which is a rough stand-in for a hot or concentrated bath, and its own entropy is counted in the energy. Bringing molecules together costs a gas's entropy here, so a barrier from the separate reactants probably grows too fast with temperature, by roughly 15 kJ/mol in 100 K, and these rates give no reliable activation energy."}, "known_errors": "These calculations missed their check against measurements, in every method. On 31 measured rates of molecules in water, ωB97M-V's barriers are 13 kJ/mol (17%) off on average, which is over a hundredfold in rate. It orders 49 of 53 clearly different pairs of molecules' rates rightly, but its differences are about as far off as the measured ones are large. Against 19 etch rates of Si, Ge and their compounds, each taken as one site's barrier, it's 27 kJ/mol (30%) off, and orders only 16 of 21 clear pairs rightly, so it doesn't predict selectivities. Its 22 activation energies are 30 kJ/mol (51%) too low on average. No molecule tested an oxidation, fluoride's attack on Si, or any bond of Si or Ge but Si–O, and nothing tested HfO₂, ZrO₂, a low-k film or any III–V compound but AlN. For Si–O bonds, ωB97M-V's barriers are 13 kJ/mol (19%) too high on average for four methylsiloxanes with H₃O⁺ and OH⁻, but 30 (30%) too low against six etch rates of silica. Water's own path also runs in such a bath, so a barrier above water's doesn't mean that this etchant slows the step. In our own tests, three new searches in place of the one, with an earlier and less thorough way of following them up, moved 102 barriers by 4 kJ/mol (6%) on average, 13 of them by over 10, and by at most 26. Converging and vibrating the structures again in a triple-zeta basis on every atom moved 21 smaller cases' barriers by 1.2 kJ/mol (1.4%) on average, and by at most 4. The forces leave out the grid's response. Adding it, on a finer grid, moved 34 structures' free energies by 0.3 kJ/mol on average (0.4% of a typical barrier), and by at most 3.", "separate_reactants": {"about": "The zero of every level is the cluster alone at 1 mol/L, and the etchant together with its waters at 1 mol/L, each in the continuum.", "cluster": {"centre": "Si6", "centre's_charge": 2.04, "centre's_neighbours": [{"atoms": "Si6–O13", "group": "O(Si), which leaves", "length_ang": 1.612, "bond_order": 0.74, "charge": -1.02, "hydrogen_bonds_accepted": 0}, {"atoms": "Si6–O5", "group": "O(Si)", "length_ang": 1.611, "bond_order": 0.74, "charge": -1.02, "hydrogen_bonds_accepted": 0, "angle_from_the_leaving_atom": 111}, {"atoms": "Si6–F7", "group": "F", "length_ang": 1.593, "bond_order": 0.65, "charge": -0.57, "hydrogen_bonds_accepted": 0, "angle_from_the_leaving_atom": 108}, {"atoms": "Si6–O8", "group": "O(Si)", "length_ang": 1.611, "bond_order": 0.74, "charge": -1.02, "hydrogen_bonds_accepted": 0, "angle_from_the_leaving_atom": 111}], "highest_filled_eV": -11.605, "lowest_empty_eV": 0.393}, "etchant_with_its_waters": {"molecules": "H₃PO₄ + 4 H₂O", "highest_filled_eV": -11.133}}, "mechanism": "associative: the centre takes a new group, and the bond breaks afterwards", "lowest_path_found": [{"point": "the reactants' complex", "molecules": "Si₄H₉O₁₂F + H₂PO₄⁻ + H₃O⁺ + 3 H₂O", "free_energy_at_25_C_kJ_per_mol": {"PBE0-D3(BJ)": -0.5, "r²SCAN-D4": -3.9, "LC-ωPBE-D3(BJ)": 6.5, "ωB97M-V in C-PCM": 18.2}, "energy_without_thermal_terms_by_ωB97M-V_kJ_per_mol": -70.4, "centre": "Si6", "centre's_charge": 2.02, "centre's_neighbours": [{"atoms": "Si6–O13", "group": "O(Si), which leaves", "length_ang": 1.602, "bond_order": 0.76, "charge": -1.01, "hydrogen_bonds_accepted": 0}, {"atoms": "Si6–O5", "group": "O(Si)", "length_ang": 1.608, "bond_order": 0.75, "charge": -1.01, "hydrogen_bonds_accepted": 0, "angle_from_the_leaving_atom": 112}, {"atoms": "Si6–F7", "group": "F", "length_ang": 1.602, "bond_order": 0.64, "charge": -0.57, "hydrogen_bonds_accepted": 0, "angle_from_the_leaving_atom": 107}, {"atoms": "Si6–O8", "group": "O(Si)", "length_ang": 1.613, "bond_order": 0.73, "charge": -1.02, "hydrogen_bonds_accepted": 0, "angle_from_the_leaving_atom": 112}]}, {"point": "saddle 1", "what": "Between the two ends of its descents, Si6–O26 forms.", "unstable_mode_per_cm": "109i", "that_mode_mostly_changes": ["Si6–O26"], "free_energy_at_25_C_kJ_per_mol": {"ωB97M-V": 52.4, "PBE0-D3(BJ)": 51.8, "r²SCAN-D4": 48.6, "LC-ωPBE-D3(BJ)": 52.5, "ωB97M-V in C-PCM": 50.9}, "energy_without_thermal_terms_by_ωB97M-V_kJ_per_mol": -20.2, "note": "By ωB97M-V, with the thermal terms, it lies under a neighbouring minimum, and so is no barrier from that side.", "centre": "Si6", "centre's_charge": 1.98, "centre's_neighbours": [{"atoms": "Si6–O13", "group": "O(Si), which leaves", "length_ang": 1.625, "bond_order": 0.71, "charge": -1.02, "hydrogen_bonds_accepted": 0}, {"atoms": "Si6–O5", "group": "O(Si)", "length_ang": 1.667, "bond_order": 0.64, "charge": -1.02, "hydrogen_bonds_accepted": 0, "angle_from_the_leaving_atom": 100}, {"atoms": "Si6–F7", "group": "F", "length_ang": 1.61, "bond_order": 0.63, "charge": -0.58, "hydrogen_bonds_accepted": 0, "angle_from_the_leaving_atom": 119}, {"atoms": "Si6–O8", "group": "O(Si)", "length_ang": 1.627, "bond_order": 0.71, "charge": -1.01, "hydrogen_bonds_accepted": 0, "angle_from_the_leaving_atom": 119}, {"atoms": "Si6–O26", "group": "OH₂", "length_ang": 2.229, "bond_order": 0.24, "charge": -0.73, "hydrogen_bonds_accepted": 0, "angle_from_the_leaving_atom": 80}]}, {"point": "intermediate 1", "what": "an adduct", "molecules": "Si₄H₁₁O₁₃F + H₃PO₄ + 3 H₂O", "free_energy_at_25_C_kJ_per_mol": {"ωB97M-V": 53.5, "PBE0-D3(BJ)": 51.4, "r²SCAN-D4": 47.7, "LC-ωPBE-D3(BJ)": 51.1, "ωB97M-V in C-PCM": 52.7}, "energy_without_thermal_terms_by_ωB97M-V_kJ_per_mol": -22.0, "centre": "Si6", "centre's_charge": 1.96, "centre's_neighbours": [{"atoms": "Si6–O13", "group": "O(Si), which leaves", "length_ang": 1.639, "bond_order": 0.69, "charge": -1.02, "hydrogen_bonds_accepted": 0}, {"atoms": "Si6–O5", "group": "O(Si)", "length_ang": 1.695, "bond_order": 0.6, "charge": -1.02, "hydrogen_bonds_accepted": 0, "angle_from_the_leaving_atom": 96}, {"atoms": "Si6–F7", "group": "F", "length_ang": 1.626, "bond_order": 0.61, "charge": -0.59, "hydrogen_bonds_accepted": 0, "angle_from_the_leaving_atom": 122}, {"atoms": "Si6–O8", "group": "O(Si)", "length_ang": 1.642, "bond_order": 0.68, "charge": -1.02, "hydrogen_bonds_accepted": 0, "angle_from_the_leaving_atom": 121}, {"atoms": "Si6–O26", "group": "OH₂", "length_ang": 1.987, "bond_order": 0.35, "charge": -0.71, "hydrogen_bonds_accepted": 0, "angle_from_the_leaving_atom": 83}]}, {"point": "saddle 2", "what": "Between the two ends of its descents, H45 moves from O26 to O25.", "unstable_mode_per_cm": "478i", "that_mode_mostly_changes": ["O26–H45", "O25–H45"], "free_energy_at_25_C_kJ_per_mol": {"ωB97M-V": 55.1, "PBE0-D3(BJ)": 52.8, "r²SCAN-D4": 44.3, "LC-ωPBE-D3(BJ)": 52.1, "ωB97M-V in C-PCM": 59.6}, "energy_without_thermal_terms_by_ωB97M-V_kJ_per_mol": -18.7, "note": "By ωB97M-V, with the thermal terms, it lies under a neighbouring minimum, and so is no barrier from that side.", "centre": "Si6", "centre's_charge": 1.92, "centre's_neighbours": [{"atoms": "Si6–O13", "group": "O(Si), which leaves", "length_ang": 1.649, "bond_order": 0.66, "charge": -1.02, "hydrogen_bonds_accepted": 0}, {"atoms": "Si6–O5", "group": "O(Si)", "length_ang": 1.652, "bond_order": 0.7, "charge": -1.01, "hydrogen_bonds_accepted": 0, "angle_from_the_leaving_atom": 120}, {"atoms": "Si6–F7", "group": "F", "length_ang": 1.747, "bond_order": 0.47, "charge": -0.62, "hydrogen_bonds_accepted": 2, "angle_from_the_leaving_atom": 91}, {"atoms": "Si6–O8", "group": "O(Si)", "length_ang": 1.658, "bond_order": 0.68, "charge": -1.01, "hydrogen_bonds_accepted": 0, "angle_from_the_leaving_atom": 120}, {"atoms": "Si6–O26", "group": "OH", "length_ang": 1.83, "bond_order": 0.46, "charge": -0.76, "hydrogen_bonds_accepted": 2, "angle_from_the_leaving_atom": 87}], "other_changing_bonds": [{"atoms": "O25–H45", "length_ang": 1.176, "bond_order": 0.45}, {"atoms": "O26–H45", "length_ang": 1.245, "bond_order": 0.39}]}, {"point": "intermediate 2", "what": "an adduct", "molecules": "Si₄H₁₀O₁₃F⁻ + H₃PO₄ + H₃O⁺ + 2 H₂O", "free_energy_at_25_C_kJ_per_mol": {"ωB97M-V": 66.7, "PBE0-D3(BJ)": 64.9, "r²SCAN-D4": 57.3, "LC-ωPBE-D3(BJ)": 64.5, "ωB97M-V in C-PCM": 70.0}, "energy_without_thermal_terms_by_ωB97M-V_kJ_per_mol": -21.0, "centre": "Si6", "centre's_charge": 1.93, "centre's_neighbours": [{"atoms": "Si6–O13", "group": "O(Si), which leaves", "length_ang": 1.818, "bond_order": 0.46, "charge": -0.98, "hydrogen_bonds_accepted": 1}, {"atoms": "Si6–O5", "group": "O(Si)", "length_ang": 1.661, "bond_order": 0.65, "charge": -1.01, "hydrogen_bonds_accepted": 0, "angle_from_the_leaving_atom": 90}, {"atoms": "Si6–F7", "group": "F", "length_ang": 1.715, "bond_order": 0.5, "charge": -0.65, "hydrogen_bonds_accepted": 0, "angle_from_the_leaving_atom": 177}, {"atoms": "Si6–O8", "group": "O(Si)", "length_ang": 1.66, "bond_order": 0.66, "charge": -1.02, "hydrogen_bonds_accepted": 0, "angle_from_the_leaving_atom": 90}, {"atoms": "Si6–O26", "group": "OH", "length_ang": 1.678, "bond_order": 0.7, "charge": -0.86, "hydrogen_bonds_accepted": 1, "angle_from_the_leaving_atom": 87}]}, {"point": "saddle 3", "what": "Between the two ends of its descents, H45 moves from O25 to O13.", "unstable_mode_per_cm": "527i", "that_mode_mostly_changes": ["O25–H45", "O13–H45"], "free_energy_at_25_C_kJ_per_mol": {"ωB97M-V": 54.6, "PBE0-D3(BJ)": 51.4, "r²SCAN-D4": 44.5, "LC-ωPBE-D3(BJ)": 48.2, "ωB97M-V in C-PCM": 61.0}, "energy_without_thermal_terms_by_ωB97M-V_kJ_per_mol": -12.4, "note": "By ωB97M-V, with the thermal terms, it lies under a neighbouring minimum, and so is no barrier from that side.", "centre": "Si6", "centre's_charge": 1.94, "centre's_neighbours": [{"atoms": "Si6–O13", "group": "OH(Si), which leaves", "length_ang": 1.891, "bond_order": 0.39, "charge": -0.92, "hydrogen_bonds_accepted": 0}, {"atoms": "Si6–O5", "group": "O(Si)", "length_ang": 1.663, "bond_order": 0.64, "charge": -1.02, "hydrogen_bonds_accepted": 0, "angle_from_the_leaving_atom": 86}, {"atoms": "Si6–F7", "group": "F", "length_ang": 1.7, "bond_order": 0.52, "charge": -0.64, "hydrogen_bonds_accepted": 0, "angle_from_the_leaving_atom": 178}, {"atoms": "Si6–O8", "group": "O(Si)", "length_ang": 1.65, "bond_order": 0.67, "charge": -1.02, "hydrogen_bonds_accepted": 0, "angle_from_the_leaving_atom": 89}, {"atoms": "Si6–O26", "group": "OH", "length_ang": 1.658, "bond_order": 0.74, "charge": -0.91, "hydrogen_bonds_accepted": 0, "angle_from_the_leaving_atom": 86}], "other_changing_bonds": [{"atoms": "O13–H45", "length_ang": 1.197, "bond_order": 0.42}, {"atoms": "O25–H45", "length_ang": 1.218, "bond_order": 0.41}]}, {"point": "intermediate 3", "what": "an adduct", "molecules": "Si₄H₁₁O₁₃F + H₃PO₄ + 3 H₂O", "free_energy_at_25_C_kJ_per_mol": {"ωB97M-V": 57.9, "PBE0-D3(BJ)": 58.8, "r²SCAN-D4": 51.5, "LC-ωPBE-D3(BJ)": 58.3, "ωB97M-V in C-PCM": 54.6}, "energy_without_thermal_terms_by_ωB97M-V_kJ_per_mol": -26.3, "centre": "Si6", "centre's_charge": 1.95, "centre's_neighbours": [{"atoms": "Si6–O13", "group": "OH(Si), which leaves", "length_ang": 1.98, "bond_order": 0.33, "charge": -0.86, "hydrogen_bonds_accepted": 0}, {"atoms": "Si6–O5", "group": "O(Si)", "length_ang": 1.642, "bond_order": 0.67, "charge": -1.02, "hydrogen_bonds_accepted": 0, "angle_from_the_leaving_atom": 85}, {"atoms": "Si6–F7", "group": "F", "length_ang": 1.679, "bond_order": 0.54, "charge": -0.63, "hydrogen_bonds_accepted": 0, "angle_from_the_leaving_atom": 178}, {"atoms": "Si6–O8", "group": "O(Si)", "length_ang": 1.639, "bond_order": 0.69, "charge": -1.02, "hydrogen_bonds_accepted": 0, "angle_from_the_leaving_atom": 87}, {"atoms": "Si6–O26", "group": "OH", "length_ang": 1.66, "bond_order": 0.72, "charge": -0.87, "hydrogen_bonds_accepted": 1, "angle_from_the_leaving_atom": 84}]}, {"point": "saddle 4", "what": "Between the two ends of its descents, Si6–O13 breaks.", "unstable_mode_per_cm": "103i", "that_mode_mostly_changes": ["Si6–O13"], "free_energy_at_25_C_kJ_per_mol": {"ωB97M-V": 57.9, "PBE0-D3(BJ)": 58.6, "r²SCAN-D4": 52.9, "LC-ωPBE-D3(BJ)": 59.6, "ωB97M-V in C-PCM": 59.2}, "energy_without_thermal_terms_by_ωB97M-V_kJ_per_mol": -23.2, "centre": "Si6", "centre's_charge": 1.96, "centre's_neighbours": [{"atoms": "Si6–O13", "group": "OH(Si), which leaves", "length_ang": 2.243, "bond_order": 0.21, "charge": -0.87, "hydrogen_bonds_accepted": 0}, {"atoms": "Si6–O5", "group": "O(Si)", "length_ang": 1.627, "bond_order": 0.71, "charge": -1.01, "hydrogen_bonds_accepted": 0, "angle_from_the_leaving_atom": 82}, {"atoms": "Si6–F7", "group": "F", "length_ang": 1.663, "bond_order": 0.55, "charge": -0.6, "hydrogen_bonds_accepted": 1, "angle_from_the_leaving_atom": 178}, {"atoms": "Si6–O8", "group": "O(Si)", "length_ang": 1.621, "bond_order": 0.72, "charge": -1.01, "hydrogen_bonds_accepted": 0, "angle_from_the_leaving_atom": 83}, {"atoms": "Si6–O26", "group": "OH", "length_ang": 1.643, "bond_order": 0.75, "charge": -0.87, "hydrogen_bonds_accepted": 1, "angle_from_the_leaving_atom": 80}]}, {"point": "the products' complex", "molecules": "Si₃H₇O₉F + SiH₄O₄ + H₃PO₄ + 3 H₂O", "free_energy_at_25_C_kJ_per_mol": {"PBE0-D3(BJ)": 30.2, "r²SCAN-D4": 26.3, "LC-ωPBE-D3(BJ)": 33.3, "ωB97M-V in C-PCM": 35.4}, "energy_without_thermal_terms_by_ωB97M-V_kJ_per_mol": -31.4, "centre": "Si6", "centre's_charge": 2.02, "centre's_neighbours": [{"atoms": "Si6–O13", "group": "OH(Si), which leaves", "length_ang": 3.127, "bond_order": 0, "charge": -0.92, "hydrogen_bonds_accepted": 0}, {"atoms": "Si6–O5", "group": "O(Si)", "length_ang": 1.611, "bond_order": 0.74, "charge": -1.02, "hydrogen_bonds_accepted": 0}, {"atoms": "Si6–F7", "group": "F", "length_ang": 1.613, "bond_order": 0.62, "charge": -0.58, "hydrogen_bonds_accepted": 0}, {"atoms": "Si6–O8", "group": "O(Si)", "length_ang": 1.607, "bond_order": 0.75, "charge": -1.01, "hydrogen_bonds_accepted": 0}, {"atoms": "Si6–O26", "group": "OH", "length_ang": 1.622, "bond_order": 0.76, "charge": -0.87, "hydrogen_bonds_accepted": 1}]}], "barrier": {"at_25_C_kJ_per_mol": {"ωB97M-V": 66.7, "r²SCAN-D4": 61.2, "LC-ωPBE-D3(BJ)": 64.5, "ωB97M-V in C-PCM": 70.0}, "range_over_the_methods_kJ_per_mol": 8.8, "that_range_as_percent_of_ωB97M-V's_barrier": 13, "by_ωB97M-V_it_runs": "from the separate reactants to intermediate 2", "its_parts_by_ωB97M-V_kJ_per_mol": {"energy_in_a_vacuum": -57.2, "the_continuum": 36.2, "zero_point_energy": 18.1, "thermal_enthalpy": -7.5, "minus_T_times_entropy": 77.1}, "the_same_rise_by_the_structures'_B3LYP-D4_kJ_per_mol": 44.0}, "rates": [{"celsius": 25, "barrier_by_ωB97M-V_kJ_per_mol": 66.7, "log10_of_the_rate_per_second_with_1_mol_per_L_of_etchant": {"ωB97M-V": 1.1, "PBE0-D3(BJ)": 1.3, "r²SCAN-D4": 2.1, "LC-ωPBE-D3(BJ)": 1.5, "ωB97M-V in C-PCM": 0.5}, "log10_of_the_dilute_rate_constant_from_the_separate_reactants_by_ωB97M-V_L_per_mol_s": 1.1}, {"celsius": 80, "barrier_by_ωB97M-V_kJ_per_mol": 80.8, "log10_of_the_rate_per_second_with_1_mol_per_L_of_etchant": {"ωB97M-V": 0.9, "PBE0-D3(BJ)": 1.2, "r²SCAN-D4": 2.3, "LC-ωPBE-D3(BJ)": 1.2, "ωB97M-V in C-PCM": 0.4}}, {"celsius": 160, "barrier_by_ωB97M-V_kJ_per_mol": 101.4, "log10_of_the_rate_per_second_with_1_mol_per_L_of_etchant": {"ωB97M-V": 0.7, "PBE0-D3(BJ)": 0.9, "r²SCAN-D4": 1.9, "LC-ωPBE-D3(BJ)": 1.0, "ωB97M-V in C-PCM": 0.3}}], "net_reaction": {"about": "That bond's reaction with the neutral reagent, between separate molecules in the continuum with no explicit water, each at 1 mol/L but for water, which is pure. Against eight measured equilibria, ωB97M-V's net reactions are 28 kJ/mol (109%) too favourable for the four in which HF replaces a borate's OH, and 6 (47%) off on average for the rest.", "smiles": "O + O[Si](O)(O)O[Si](F)(O[Si](O)(O)O)O[Si](O)(O)O >> O[Si](O)(O)O + O[Si](O)(O)O[Si](O)(F)O[Si](O)(O)O", "free_energy_at_25_C_kJ_per_mol": {"ωB97M-V": 7.4, "PBE0-D3(BJ)": 12.2, "r²SCAN-D4": 10.0, "LC-ωPBE-D3(BJ)": 10.5, "CCSD(T)": 10.1, "ωB97M-V in C-PCM": 10.3}, "energy_without_thermal_terms_by_ωB97M-V_kJ_per_mol": 39.8}, "starts_in_the_search": 11055, "series": ["SiF–OSi(OH)₃, with F or OSi(OH)₃ on the centre, in which what changes is the number of OSi(OH)₃ groups on the centre", "Si(OSi(OH)₃)₂F–OSi(OH)₃ with each etchant"], "structures_ang": {"the separate cluster": ["O 1.447 1.631 1.562", "Si 2.224 1.327 0.147", "O 2.985 -0.105 0.112", "O 3.304 2.518 -0.088", "O 1.029 1.376 -0.967", "Si -0.309 0.701 -1.556", "F -0.598 1.353 -2.981", "O -1.577 1.007 -0.609", "Si -2.195 1.024 0.904", "O -2.295 -0.567 1.300", "O -3.701 1.633 0.920", "O -1.255 1.888 1.903", "O -0.114 -0.884 -1.768", "Si -0.033 -2.355 -1.057", "O -1.381 -2.660 -0.209", "O 0.190 -3.532 -2.154", "O 1.323 -2.264 -0.135", "H 1.941 1.616 2.397", "H 2.442 -0.926 0.035", "H 3.981 2.428 -0.775", "H -2.549 -0.827 2.199", "H -3.829 2.592 0.853", "H -0.273 1.814 1.831", "H -1.755 -1.947 0.363", "H -0.559 -3.847 -2.684", "H 1.557 -2.996 0.456"], "the reactants' complex": ["O 1.287 3.977 -1.814", "Si 1.549 2.528 -1.125", "O 3.067 2.475 -0.571", "O 1.365 1.285 -2.195", "O 0.467 2.325 0.092", "Si -0.701 1.447 0.764", "F -1.968 2.408 0.961", "O -1.133 0.238 -0.212", "Si -1.736 -0.167 -1.679", "O -3.350 -0.237 -1.382", "O -1.326 0.953 -2.795", "O -1.109 -1.548 -2.224", "O -0.298 0.918 2.222", "Si 0.705 0.020 3.156", "O 0.522 -1.554 2.728", "O 2.243 0.501 2.989", "O 0.169 0.259 4.671", "O -0.349 -3.266 -0.343", "O 4.193 -2.156 -0.243", "P 2.849 -1.297 -0.120", "O 1.882 -2.205 0.598", "O 2.417 -1.092 -1.632", "O 3.109 0.038 0.532", "O -1.668 -2.606 1.768", "O -1.449 3.629 -2.417", "O -3.587 -0.980 1.318", "H 0.354 4.108 -2.097", "H 3.273 1.603 -0.137", "H 0.481 1.159 -2.611", "H -3.959 -0.589 -2.049", "H -1.549 1.913 -2.680", "H -0.849 -2.256 -1.574", "H -0.911 -2.137 2.247", "H 2.655 0.349 2.091", "H 0.599 -0.198 5.409", "H 0.552 -2.933 -0.061", "H -0.251 -4.209 -0.548", "H 4.929 -1.692 -0.678", "H 1.087 -1.850 1.948", "H 2.002 -0.209 -1.848", "H -2.430 -1.936 1.568", "H -1.248 -2.922 0.891", "H -1.984 3.899 -1.652", "H -1.820 4.123 -3.166", "H -3.643 -0.723 0.370", "H -4.439 -1.393 1.527"], "saddle 1": ["O 2.054 3.723 0.357", "Si 0.500 3.476 -0.115", "O -0.363 4.862 -0.034", "O 0.390 2.989 -1.685", "O -0.031 2.296 0.815", "Si -1.050 1.034 1.197", "F -1.602 1.650 2.579", "O -2.120 1.101 -0.026", "Si -2.421 0.717 -1.572", "O -1.011 0.831 -2.425", "O -3.543 1.802 -2.041", "O -2.982 -0.787 -1.788", "O 0.027 -0.182 1.250", "Si 1.616 -0.521 1.060", "O 2.490 -0.026 2.327", "O 2.225 0.126 -0.308", "O 1.733 -2.155 0.922", "O 0.301 -3.724 2.528", "O 0.397 -3.241 -3.681", "P 0.297 -2.549 -2.268", "O 0.750 -1.050 -2.406", "O 1.411 -3.232 -1.417", "O -1.093 -2.695 -1.764", "O 2.787 2.578 2.780", "O -1.874 -3.006 0.880", "O -2.364 -0.610 1.930", "H 2.548 4.485 0.020", "H -0.339 5.387 0.780", "H 0.511 3.638 -2.395", "H -0.457 1.636 -2.240", "H -3.928 1.730 -2.927", "H -2.326 -1.531 -1.797", "H 2.604 0.951 2.507", "H 1.824 -0.169 -1.149", "H 1.238 -2.736 1.564", "H 0.205 -3.426 3.448", "H 0.596 -4.647 2.586", "H 1.266 -3.208 -4.120", "H 0.020 -0.343 -2.481", "H 1.567 -2.839 -0.492", "H 3.704 2.804 2.995", "H 2.598 3.040 1.932", "H -1.529 -2.932 -0.036", "H -1.125 -3.329 1.422", "H -2.196 -1.493 1.488", "H -3.306 -0.426 1.799"], "intermediate 1": ["O 1.926 3.868 0.479", "Si 0.437 3.425 -0.064", "O -0.589 4.701 -0.048", "O 0.479 2.938 -1.640", "O 0.018 2.188 0.840", "Si -1.067 0.944 1.226", "F -1.574 1.681 2.584", "O -2.084 1.119 -0.051", "Si -2.374 0.747 -1.598", "O -0.952 0.825 -2.439", "O -3.459 1.862 -2.088", "O -2.973 -0.742 -1.832", "O 0.053 -0.251 1.242", "Si 1.644 -0.546 1.044", "O 2.523 -0.031 2.301", "O 2.249 0.093 -0.331", "O 1.789 -2.183 0.919", "O 0.273 -3.725 2.490", "O 0.331 -3.294 -3.647", "P 0.267 -2.583 -2.241", "O 0.753 -1.098 -2.405", "O 1.377 -3.281 -1.397", "O -1.119 -2.692 -1.717", "O 2.878 2.572 2.735", "O -1.897 -2.871 0.926", "O -2.263 -0.501 1.881", "H 2.327 4.698 0.179", "H -0.691 5.213 0.768", "H 0.610 3.601 -2.336", "H -0.379 1.612 -2.234", "H -3.820 1.805 -2.985", "H -2.338 -1.502 -1.813", "H 2.651 0.947 2.459", "H 1.844 -0.209 -1.167", "H 1.271 -2.754 1.550", "H 0.210 -3.459 3.422", "H 0.514 -4.665 2.507", "H 1.191 -3.266 -4.105", "H 0.039 -0.372 -2.485", "H 1.571 -2.872 -0.486", "H 3.816 2.783 2.856", "H 2.600 3.078 1.937", "H -1.567 -2.838 0.000", "H -1.158 -3.239 1.458", "H -2.127 -1.423 1.465", "H -3.212 -0.305 1.838"], "saddle 2": ["O -0.135 3.882 2.732", "Si 0.072 2.378 3.361", "O 1.632 1.915 3.430", "O -0.389 2.424 4.926", "O -0.805 1.305 2.502", "Si -0.857 0.792 0.932", "F -0.391 2.376 0.360", "O -2.270 0.872 0.067", "Si -2.725 1.208 -1.447", "O -1.419 1.870 -2.242", "O -3.984 2.235 -1.339", "O -3.167 -0.095 -2.308", "O 0.486 0.124 0.247", "Si 2.032 0.281 -0.163", "O 2.532 -1.183 -0.727", "O 2.818 0.755 1.197", "O 2.343 1.371 -1.331", "O 0.890 -1.860 2.978", "O -0.073 -1.527 -4.897", "P 0.196 -1.190 -3.382", "O 0.456 0.353 -3.244", "O 1.567 -1.861 -3.067", "O -0.965 -1.662 -2.580", "O 1.556 -3.168 0.732", "O -0.937 -2.671 -0.112", "O -1.288 -0.895 1.493", "H -0.256 3.883 1.767", "H 2.059 1.505 2.645", "H -1.228 2.853 5.151", "H -0.881 2.469 -1.690", "H -4.456 2.495 -2.145", "H -2.453 -0.758 -2.478", "H 2.264 -1.978 -0.179", "H 3.765 0.958 1.168", "H 1.903 1.214 -2.187", "H 0.616 -2.357 3.764", "H 0.058 -1.502 2.595", "H 0.604 -1.225 -5.530", "H -0.314 0.928 -2.925", "H 1.989 -1.620 -2.177", "H 1.984 -4.032 0.825", "H 1.408 -2.810 1.650", "H -0.919 -2.299 -1.038", "H -0.012 -2.978 0.098", "H -1.149 -1.800 0.650", "H -2.156 -0.976 1.918"], "intermediate 2": ["O -0.156 3.556 -1.114", "Si 0.667 3.514 0.318", "O 2.280 3.362 0.109", "O 0.382 4.951 1.041", "O 0.105 2.235 1.106", "Si -1.087 1.116 1.396", "F -2.120 2.323 2.042", "O -2.177 0.775 0.191", "Si -2.503 0.857 -1.382", "O -1.152 1.328 -2.219", "O -3.718 1.938 -1.541", "O -2.969 -0.562 -2.024", "O 0.014 -0.199 0.792", "Si 1.636 -0.301 0.694", "O 1.984 -1.858 0.242", "O 2.370 0.094 2.094", "O 2.330 0.652 -0.443", "O 0.695 -1.487 3.673", "O 0.467 -2.209 -4.357", "P 0.468 -1.852 -2.824", "O 0.764 -0.323 -2.648", "O 1.724 -2.571 -2.240", "O -0.839 -2.278 -2.244", "O 0.535 -3.503 1.861", "O -1.231 -2.336 0.341", "O -1.180 0.264 2.839", "H 0.002 4.286 -1.732", "H 2.545 2.443 -0.120", "H 0.899 5.201 1.821", "H -0.726 2.169 -1.905", "H -4.074 2.114 -2.425", "H -2.270 -1.243 -2.164", "H 1.589 -2.583 0.789", "H 1.980 -0.365 2.872", "H 2.021 0.500 -1.357", "H -0.062 -0.880 3.463", "H 0.696 -1.597 4.635", "H 1.259 -1.949 -4.862", "H -0.026 0.318 -2.529", "H 1.905 -2.341 -1.267", "H 0.558 -2.929 2.670", "H 0.684 -4.418 2.146", "H -1.080 -2.479 -0.646", "H -0.685 -2.999 0.866", "H -0.760 -1.418 0.538", "H -1.744 0.687 3.503"], "saddle 3": ["O -0.187 3.574 -0.183", "Si 0.372 3.378 1.362", "O 1.989 3.195 1.427", "O 0.092 4.711 2.260", "O -0.353 2.036 1.890", "Si -1.707 1.077 1.775", "F -2.736 2.352 2.229", "O -2.453 0.888 0.315", "Si -2.403 1.019 -1.293", "O -0.884 1.497 -1.747", "O -3.552 2.067 -1.799", "O -2.716 -0.358 -2.089", "O -0.523 -0.327 1.323", "Si 1.096 -0.425 1.598", "O 1.489 -0.119 3.147", "O 1.985 0.549 0.630", "O 1.544 -1.961 1.233", "O -0.054 -4.020 1.934", "O 1.203 -1.994 -3.699", "P 0.779 -1.717 -2.230", "O 1.054 -0.202 -1.887", "O 1.814 -2.504 -1.353", "O -0.647 -2.103 -2.013", "O 3.583 -1.355 -4.424", "O -1.600 -2.318 0.482", "O -2.182 0.124 3.047", "H 0.060 4.371 -0.677", "H 2.274 2.306 1.121", "H -0.807 5.070 2.297", "H -0.525 2.281 -1.256", "H -3.823 2.782 -1.204", "H -1.994 -1.032 -2.134", "H 1.191 0.710 3.552", "H 1.850 0.429 -0.334", "H 1.022 -2.730 1.583", "H -0.285 -4.160 2.867", "H 0.212 -4.891 1.597", "H 2.156 -1.732 -3.967", "H 0.270 0.449 -1.903", "H 1.754 -2.343 -0.363", "H 4.246 -1.905 -3.976", "H 3.799 -0.444 -4.163", "H -1.273 -2.372 -0.458", "H -1.183 -3.072 0.969", "H -1.073 -1.312 0.920", "H -2.873 0.531 3.591"], "intermediate 3": ["O -0.126 3.547 -1.090", "Si 0.685 3.481 0.343", "O 2.295 3.308 0.158", "O 0.400 4.896 1.101", "O 0.093 2.184 1.098", "Si -1.187 1.206 1.416", "F -2.156 2.426 2.039", "O -2.209 0.826 0.191", "Si -2.513 0.873 -1.395", "O -1.148 1.331 -2.209", "O -3.725 1.952 -1.574", "O -2.966 -0.559 -2.007", "O -0.019 -0.252 0.758", "Si 1.639 -0.356 0.665", "O 1.946 -1.911 0.229", "O 2.312 0.069 2.075", "O 2.286 0.611 -0.472", "O 0.684 -1.418 3.699", "O 0.508 -2.171 -4.432", "P 0.440 -1.852 -2.891", "O 0.762 -0.330 -2.668", "O 1.661 -2.607 -2.275", "O -0.895 -2.258 -2.378", "O 0.691 -3.533 1.935", "O -1.298 -2.381 0.358", "O -1.248 0.297 2.804", "H 0.035 4.285 -1.699", "H 2.556 2.401 -0.113", "H 0.903 5.123 1.898", "H -0.715 2.168 -1.898", "H -4.080 2.115 -2.460", "H -2.259 -1.230 -2.178", "H 1.569 -2.627 0.817", "H 1.904 -0.378 2.856", "H 1.984 0.448 -1.389", "H -0.097 -0.851 3.484", "H 0.716 -1.482 4.665", "H 1.332 -1.925 -4.890", "H -0.022 0.313 -2.545", "H 1.829 -2.398 -1.300", "H 0.666 -2.937 2.723", "H 1.041 -4.384 2.239", "H -1.161 -2.523 -0.605", "H -0.749 -3.046 0.822", "H -0.560 -1.132 0.593", "H -1.803 0.682 3.500"], "saddle 4": ["O 0.042 3.170 -0.681", "Si 0.925 2.848 0.665", "O 2.461 2.536 0.252", "O 0.837 4.171 1.614", "O 0.303 1.529 1.406", "Si -1.072 0.670 1.545", "F -2.090 1.898 2.015", "O -1.837 0.244 0.181", "Si -2.067 0.414 -1.422", "O -0.629 0.888 -2.099", "O -3.250 1.495 -1.696", "O -2.515 -0.964 -2.138", "O 0.289 -1.020 0.982", "Si 1.923 -1.117 0.876", "O 2.281 -2.636 0.317", "O 2.625 -0.752 2.279", "O 2.568 -0.118 -0.247", "O 1.015 -0.873 4.377", "O 1.147 -2.400 -4.477", "P 0.915 -2.265 -2.924", "O 1.261 -0.766 -2.628", "O 2.077 -3.095 -2.286", "O -0.448 -2.669 -2.482", "O -2.588 3.697 -0.183", "O -1.014 -3.104 0.181", "O -1.259 -0.287 2.867", "H -0.874 3.526 -0.553", "H 2.651 1.592 0.031", "H 1.251 4.158 2.490", "H -0.246 1.728 -1.746", "H -3.178 2.347 -1.203", "H -1.813 -1.638 -2.314", "H 2.012 -3.411 0.836", "H 2.072 -0.810 3.112", "H 2.289 -0.260 -1.176", "H 0.961 -1.761 4.762", "H 0.154 -0.736 3.920", "H 0.862 -3.242 -4.876", "H 0.488 -0.113 -2.474", "H 2.172 -3.004 -1.289", "H -2.695 3.406 0.741", "H -3.001 4.573 -0.236", "H -1.972 -2.993 0.283", "H -0.851 -3.053 -0.790", "H -0.252 -1.830 0.696", "H -1.932 0.027 3.494"], "the products' complex": ["O 0.131 3.120 -0.575", "Si 0.852 2.863 0.873", "O 2.373 2.361 0.657", "O 0.834 4.274 1.686", "O -0.005 1.720 1.687", "Si -1.436 0.994 1.827", "F -2.495 2.117 2.294", "O -2.011 0.416 0.442", "Si -2.135 0.418 -1.190", "O -0.668 0.835 -1.826", "O -3.302 1.466 -1.620", "O -2.536 -1.033 -1.771", "O 0.457 -1.300 0.860", "Si 2.069 -1.326 0.777", "O 2.585 -2.747 0.086", "O 2.757 -1.062 2.216", "O 2.638 -0.159 -0.235", "O 1.117 -0.658 4.269", "O 0.967 -2.239 -4.551", "P 0.840 -2.216 -2.979", "O 1.195 -0.740 -2.599", "O 2.045 -3.082 -2.485", "O -0.493 -2.661 -2.486", "O -2.447 3.919 -0.651", "O -0.892 -3.457 0.122", "O -1.334 -0.093 3.027", "H -0.768 3.545 -0.597", "H 2.530 1.449 0.302", "H 1.152 4.308 2.601", "H -0.259 1.675 -1.497", "H -3.171 2.391 -1.304", "H -1.816 -1.652 -2.052", "H 2.439 -3.577 0.568", "H 2.158 -0.928 3.005", "H 2.326 -0.216 -1.161", "H 1.017 -1.445 4.827", "H 0.227 -0.502 3.884", "H 0.638 -3.045 -4.988", "H 0.422 -0.121 -2.339", "H 2.260 -3.024 -1.503", "H -2.791 4.132 0.233", "H -2.645 4.700 -1.194", "H -1.845 -3.393 0.290", "H -0.793 -3.298 -0.844", "H -0.086 -2.103 0.630", "H -2.101 -0.627 3.285"]}, "run_times": ["search by a learned potential (OrbMol-v2) plus a model of solvation (46 atoms): 1,778 s on 32 vCPUs (Intel Xeon).", "convergence of saddles, with the descents to their ends, by B3LYP-D4 in C-PCM water, in PySCF, 5 runs (46 atoms): 1,995 to 3,137 s each on 32 vCPUs (AMD EPYC, Intel Xeon).", "relaxation of the lowest candidates by B3LYP-D4 in C-PCM water, in PySCF, 8 runs (46 atoms): 249 to 2,616 s each on 32 vCPUs (AMD EPYC, Intel Xeon).", "vibrations by B3LYP-D4 in C-PCM water, in PySCF, 41 runs (26 to 46 atoms): 688 to 2,747 s each on 32 vCPUs (AMD EPYC, Intel Xeon).", "def2-TZVPD single points in PySCF, in four functionals in SMD water, and in ωB97M-V also in C-PCM and a vacuum, 13 runs (46 atoms): 926 to 2,005 s each on 32 vCPUs (AMD EPYC, Intel Xeon).", "search by a learned potential (OrbMol-v2) plus a model of solvation, 4 runs (20 to 26 atoms): 276 to 701 s each on 16 vCPUs (AMD EPYC, Intel Xeon).", "relaxation of the lowest candidates by B3LYP-D4 in C-PCM water, in PySCF (26 atoms): 1,121 s on 16 vCPUs (AMD EPYC).", "relaxation of the lowest candidates by B3LYP-D4 in C-PCM water, in PySCF, 3 runs (20 atoms): 146 to 284 s each on 8 vCPUs (AMD EPYC).", "vibrations by B3LYP-D4 in C-PCM water, in PySCF, 3 runs (20 atoms): 343 to 768 s each on 16 vCPUs (AMD EPYC, Intel Xeon).", "def2-TZVPD single points in PySCF, in four functionals in SMD water, and in ωB97M-V also in C-PCM and a vacuum, 5 runs (3 to 20 atoms): 18 to 906 s each on 4 vCPUs (AMD EPYC, Intel Xeon).", "search by a learned potential (OrbMol-v2) plus a model of solvation, 2 runs (3 to 9 atoms): 10 to 208 s each on 4 vCPUs (AMD EPYC).", "relaxation of the lowest candidates by B3LYP-D4 in C-PCM water, in PySCF, 2 runs (3 to 9 atoms): 17 to 57 s each on 4 vCPUs (AMD EPYC).", "vibrations by B3LYP-D4 in C-PCM water, in PySCF, 2 runs (3 to 9 atoms): 7 to 62 s each on 4 vCPUs (AMD EPYC).", "def2-TZVPD single points in PySCF, in four functionals in SMD water, and in ωB97M-V also in C-PCM and a vacuum (26 atoms): 890 s on 8 vCPUs (Intel Xeon)."]}